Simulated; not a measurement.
{"property": "hyperfine couplings of a paramagnetic defect, as ESR and ENDOR would see them", "host": "wurtzite GaN", "formula": "GaN", "defect": "Li on a site of Ga next to Si on a site of Ga", "symbol": "Li_Ga–Si_Ga", "charge": 1, "spin_S": "1", "method": "Every coupling is calculated by DFT, and not measured, in the plane-wave PAW program VASP 6.6.1 (a patched build), with the tensors as in Szász, Hornos, Marsman and Gali (Phys. Rev. B 88, 075202). Each is under its method's name: the screened hybrid HSE06; DD-PBE0, an unscreened hybrid with a share of 1/ε∞ = 0.184 of exact exchange (with ε∞ from r²SCAN in our DFT code); the meta-GGA r²SCAN; or the GGA PBEsol. With less exact exchange a trapped carrier tends to spread further. The cell has 156 sites, on r²SCAN's lattice from our DFT code, with the Γ point alone, a cutoff of 435 eV and the PAW files Ga_d_GW, Li_sv_GW, N and Si_GW. The starting structure and the spin came from an earlier search over sites, shapes and spins, in r²SCAN and HSE06 in our DFT code. HSE06 relaxed it at that spin, aiming at forces under 0.05 eV/Å. Each method was then made self-consistent at that one structure and spin, from HSE06's orbitals. To show the one k-point's error, which is probably smaller in the hybrids, PBEsol was also run on a 2×2×2 Monkhorst–Pack mesh. The contact term includes VASP's perturbative term for the core's polarisation at N, which VASP finds with a GGA's potential in every method. It leaves out the frozen core's polarisation at Ga and Si. No zero-field splitting is given, since this method can't give one for spins on heavier atoms or on separate anions. The calculation is scalar-relativistic, with no spin–orbit coupling, and so has no g shift and no orbital term. It has no vibrations either. Nuclear spins, moments and abundances are from EasySpin's table, after Stone (IAEA INDC(NDS)-0658 and 0650).", "lab_check": "For nuclei other than transition-metal guests' own, the method passed its check against 73 measured couplings of 45 centres: HSE06's median error in a coupling's size was 7%, with 65 within 30%. DD-PBE0's was 7%, r²SCAN's 10% and PBEsol's 19%. HSE06's median error in 16 measured quadrupole couplings' sizes was 8%, and 58 of 71 centres had the point group of their source's model. Signs weren't checked, and many of the measured values were read from abstracts or from others' tables. Another 8 measured centres have no finished calculation.", "known_error": "In tests in HSE06 on a few centres, the largest coupling of the atom with the most spin changed by up to 7% in a cell twice as large (5 centres, in SiC, AlN, Si₃N₄ and HfO₂), by up to 3% with a higher cutoff and finer grids (9 centres), and by under 1% when relaxed further (10). In the first two of those tests, weaker couplings changed by up to 11% and 6%. All of those were at the Γ point. For five more centres in smaller cells of InGaZnO₄, In₂O₃ and ZnO, three of them at a mean-value point, the higher cutoff and finer grids changed none by over 4%. In narrower gaps the spin reaches further, and the errors are larger: for Se⁺ in Si, in PBEsol, 512 sites on a mesh changed the nearest Si's coupling by about 20%, and a weaker one by over a factor of two. Each PAW file was tested on a few small radicals or free ions, against all-electron X2C in PySCF in the same functional, with the coupling's operator by our own code. Each isotope below has VASP's error in a for the worst test with s-like spin, and for the worst with pure p or d spin, whose a comes from polarisation alone, where there was such a test. Those errors are percentages of the all-electron HSE06 value, and a positive one lies on the side away from zero. With p or d spin, much of r²SCAN's and PBEsol's difference from HSE06 in a is this error in the core's treatment, so b and the atoms' spins compare the functionals more fairly. The field gradients weren't tested in that way. Quadrupole couplings of B, Zn, Ga, Ge and In may be somewhat off. Searching 61 defects again, with three times the random moves, found a lower state at 7 of their 183 stable charges (4%).", "definitions": "Couplings are for H = S·A·I, with the state's whole spin S, and include the sign of the isotope's magnetic moment. The isotropic part a is the contact term. The axial part b is half of the dipolar principal value of largest size, so an axial tensor has a + 2b along its axis and a − b across it. At g = 2, 28.0 MHz splits a line by 1 mT. Vzz is the electric field gradient's principal value of largest size, and η is |Vxx − Vyy|/|Vzz|. In the methods other than HSE06, b and Vzz are from the principal values whose axes lie nearest to HSE06's. An atom's spin is the net spin, in electrons, of all the space that is nearer to it than to any other atom, so a vacancy's is shared among its neighbours. The parts by angular momentum are those within its PAW sphere, which misses much of a diffuse orbital and can take in some of a neighbour's. Places are in Å from the defect's middle. They and the axes are in the Cartesian frame of the primitive cell below. A small v is a vacancy.", "notes": ["The quadrupole coupling of Li may be somewhat too large. "], "structure_in_HSE06": {"in_words": "One Li lies on a 4-fold site of Ga, with 4 N at 1.93 to 2.31 Å. One Si lies on a 4-fold site of Ga, with 4 N at 1.73 to 1.80 Å. Those two atoms are 3.14 Å apart.", "atoms_as_element_x_y_z_spin": ["Li 0.83 -1.34 -0.06 0.06", "Si -0.83 1.34 0.06 0.00", "N 0.60 0.56 -0.52 0.03", "N -0.87 3.03 -0.51 0.00", "N -2.30 0.49 -0.51 0.00", "N -0.85 1.33 1.87 0.00", "N 2.37 -2.39 -0.56 0.08", "N -1.01 -2.47 -0.63 0.76", "N 0.75 -1.45 2.25 0.77"]}, "spin_on_all_atoms_by_element": {"HSE06": {"Ga": -0.04, "Li": 0.06, "N": 1.98, "Si": 0.0}, "DD-PBE0": {"Ga": -0.03, "Li": 0.06, "N": 1.98, "Si": 0.0}, "r²SCAN": {"Ga": -0.05, "Li": 0.05, "N": 2.0, "Si": 0.0}, "PBEsol": {"Ga": 0.01, "Li": 0.04, "N": 1.96, "Si": 0.0}, "PBEsol on the mesh": {"Ga": 0.01, "Li": 0.05, "N": 1.94, "Si": 0.0}}, "isotopes": {"⁷Li": {"I": "3/2", "γ/2π_MHz/T": 16.548, "Q_barn": -0.04, "natural_abundance_percent": 92.41, "tests_on_radicals": {"with s-like spin": {"all_electron_a_in_HSE06_MHz": 385, "VASP's_error_percent": {"HSE06": -5, "r²SCAN": -7, "PBEsol": -4}}}}, "²⁹Si": {"I": "1/2", "γ/2π_MHz/T": -8.465, "natural_abundance_percent": 4.6832, "tests_on_radicals": {"with s-like spin": {"all_electron_a_in_HSE06_MHz": -416, "VASP's_error_percent": {"HSE06": 1, "r²SCAN": -5, "PBEsol": 2}}, "with pure p spin": {"all_electron_a_in_HSE06_MHz": -145, "VASP's_error_percent": {"HSE06": 3, "r²SCAN": -15, "PBEsol": 8}}, "VASP's_error_in_b_in_HSE06_percent": -1}}, "⁶⁹Ga": {"I": "3/2", "γ/2π_MHz/T": 10.248, "Q_barn": 0.171, "natural_abundance_percent": 60.108, "tests_on_radicals": {"with s-like spin": {"all_electron_a_in_HSE06_MHz": 1783, "VASP's_error_percent": {"HSE06": -1, "r²SCAN": -3, "PBEsol": 0}}, "with pure p spin": {"all_electron_a_in_HSE06_MHz": -310, "VASP's_error_percent": {"HSE06": 22, "r²SCAN": 31, "PBEsol": 5}}, "VASP's_error_in_b_in_HSE06_percent": -2}}, "¹⁴N": {"I": "1", "γ/2π_MHz/T": 3.078, "Q_barn": 0.02044, "natural_abundance_percent": 99.632, "tests_on_radicals": {"with s-like spin": {"all_electron_a_in_HSE06_MHz": 127, "VASP's_error_percent": {"HSE06": 2, "r²SCAN": 13, "PBEsol": 5}}, "with pure p spin": {"all_electron_a_in_HSE06_MHz": 26.2, "VASP's_error_percent": {"HSE06": 6, "r²SCAN": 67, "PBEsol": 22}}, "VASP's_error_in_b_in_HSE06_percent": 3}}}, "about_the_shells": "No symmetry was imposed on the runs. The approximate point group has those of the crystal's operations that keep the nearby atoms within 0.07 Å (0.2 Å in a flexible network, if its bonds match), and the main spins and their couplings within 15%, in HSE06 or on a mesh if one was run. Spins and tensors are averaged over it, since the supercell and its k-point often have less symmetry than the defect. Where they split like nuclei by more than that, the group found is too low. A shell is the nuclei of one element that lie about as far from the defect's middle and whose principal values match within about 5% of the largest, by symmetry or by chance. Its values are their mean, and its place, neighbours and axis are those of one of them. Only the defect's own atoms, those with the most spin and the most strongly coupled are given, and none that lies nearly as close to the defect's image in the next cell. The values are for one frozen structure, whose spin can be gathered on fewer atoms than ESR finds. A real centre that hops or tunnels between like distortions shows their average, and one on another of the host's sites may differ.", "approximate_point_group": "C1", "shells": [{"nucleus": "⁷Li", "count": 1, "role": "the defect's own", "place_Å": "0.83 -1.34 -0.06", "from_the_nearest_atom_with_the_most_spin_Å": 2.23, "neighbours": "4 N at 1.93 to 2.31 Å", "spin_on_each_atom": {"HSE06": 0.061, "DD-PBE0": 0.057, "r²SCAN": 0.048, "PBEsol": 0.04, "PBEsol on the mesh": 0.046}, "spin_in_its_sphere_in_HSE06": {"s": -0.001, "p": 0.006}, "isotropic_a_MHz": {"HSE06": -4.51, "DD-PBE0": -6.06, "PBEsol": -4.85, "PBEsol on the mesh": -5.74}, "axial_b_MHz": {"HSE06": -1.53, "DD-PBE0": -1.39, "r²SCAN": -1.21, "PBEsol": -0.8, "PBEsol on the mesh": -0.88}, "principal_values_in_HSE06_MHz": [-7.57, -3.62, -2.36], "axis_of_b_in_HSE06": "-0.48 0.88 -0.02", "quadrupole_coupling_eQVzz/h_MHz": {"HSE06": 0.42, "DD-PBE0": 0.39, "r²SCAN": 0.38, "PBEsol": 0.3, "PBEsol on the mesh": 0.31}, "η_in_HSE06": 0.3}, {"nucleus": "²⁹Si", "count": 1, "role": "the defect's own", "place_Å": "-0.83 1.34 0.06", "from_the_nearest_atom_with_the_most_spin_Å": 3.87, "neighbours": "4 N at 1.73 to 1.80 Å", "spin_on_each_atom": {"HSE06": -0.001, "DD-PBE0": -0.001, "r²SCAN": -0.001, "PBEsol": 0.0, "PBEsol on the mesh": 0.0}, "isotropic_a_MHz": {"HSE06": 1.03, "DD-PBE0": 1.11, "r²SCAN": 1.37, "PBEsol": 1.17, "PBEsol on the mesh": 1.2}, "axial_b_MHz": {"HSE06": -0.18, "DD-PBE0": -0.17, "r²SCAN": -0.16, "PBEsol": -0.12, "PBEsol on the mesh": -0.14}, "principal_values_in_HSE06_MHz": [1.27, 1.15, 0.67], "axis_of_b_in_HSE06": "-0.29 0.94 -0.17"}, {"nucleus": "⁶⁹Ga", "count": 1, "place_Å": "-2.44 -1.39 0.11", "from_the_nearest_atom_with_the_most_spin_Å": 1.94, "neighbours": "4 N at 1.93 to 1.98 Å", "spin_on_each_atom": {"HSE06": -0.005, "DD-PBE0": -0.004, "r²SCAN": -0.006, "PBEsol": -0.001, "PBEsol on the mesh": 0.0}, "spin_in_its_sphere_in_HSE06": {"s": -0.006, "p": -0.009, "d": 0.01}, "isotropic_a_MHz": {"HSE06": -58.5, "DD-PBE0": -55.5, "r²SCAN": -56.1, "PBEsol": -37.7, "PBEsol on the mesh": -39.8}, "axial_b_MHz": {"HSE06": 1.05, "DD-PBE0": 1.16, "r²SCAN": 0.96, "PBEsol": 1.02, "PBEsol on the mesh": 1.18}, "principal_values_in_HSE06_MHz": [-60.2, -58.8, -56.4], "axis_of_b_in_HSE06": "0.84 -0.51 -0.17", "quadrupole_coupling_eQVzz/h_MHz": {"HSE06": -11.3, "DD-PBE0": -11.2, "r²SCAN": -10.9, "PBEsol": -11.4, "PBEsol on the mesh": -11.2}, "η_in_HSE06": 0.75}, {"nucleus": "⁶⁹Ga", "count": 1, "place_Å": "0.75 0.45 2.64", "from_the_nearest_atom_with_the_most_spin_Å": 1.94, "neighbours": "4 N at 1.92 to 1.98 Å", "spin_on_each_atom": {"HSE06": -0.006, "DD-PBE0": -0.005, "r²SCAN": -0.006, "PBEsol": -0.001, "PBEsol on the mesh": -0.001}, "spin_in_its_sphere_in_HSE06": {"s": -0.006, "p": -0.01, "d": 0.009}, "isotropic_a_MHz": {"HSE06": -52.8, "DD-PBE0": -50.2, "r²SCAN": -52.0, "PBEsol": -36.8, "PBEsol on the mesh": -38.3}, "axial_b_MHz": {"HSE06": 0.58, "DD-PBE0": 0.7, "r²SCAN": 0.59, "PBEsol": 0.75, "PBEsol on the mesh": 0.84}, "principal_values_in_HSE06_MHz": [-53.8, -52.9, -51.6], "axis_of_b_in_HSE06": "-0.07 0.91 0.40", "quadrupole_coupling_eQVzz/h_MHz": {"HSE06": -14.9, "DD-PBE0": -14.7, "r²SCAN": -14.2, "PBEsol": -14.0, "PBEsol on the mesh": -14.1}, "η_in_HSE06": 0.62}, {"nucleus": "⁶⁹Ga", "count": 1, "place_Å": "-0.82 -4.27 0.09", "from_the_nearest_atom_with_the_most_spin_Å": 1.95, "neighbours": "4 N at 1.92 to 1.95 Å", "spin_on_each_atom": {"HSE06": -0.006, "DD-PBE0": -0.006, "r²SCAN": -0.007, "PBEsol": -0.002, "PBEsol on the mesh": -0.002}, "spin_in_its_sphere_in_HSE06": {"s": -0.006, "p": -0.01, "d": 0.009}, "isotropic_a_MHz": {"HSE06": -52.3, "DD-PBE0": -50.1, "r²SCAN": -51.8, "PBEsol": -36.3, "PBEsol on the mesh": -37.3}, "axial_b_MHz": {"HSE06": 0.71, "DD-PBE0": 0.89, "r²SCAN": 0.99, "PBEsol": 1.1, "PBEsol on the mesh": 1.22}, "principal_values_in_HSE06_MHz": [-53.3, -52.8, -50.9], "axis_of_b_in_HSE06": "0.42 0.90 0.08", "quadrupole_coupling_eQVzz/h_MHz": {"HSE06": 13.7, "DD-PBE0": 12.9, "r²SCAN": 11.3, "PBEsol": 9.06, "PBEsol on the mesh": 9.53}, "η_in_HSE06": 0.54}, {"nucleus": "⁶⁹Ga", "count": 1, "place_Å": "-0.89 -2.40 2.69", "from_the_nearest_atom_with_the_most_spin_Å": 1.95, "neighbours": "4 N at 1.93 to 1.95 Å", "spin_on_each_atom": {"HSE06": -0.005, "DD-PBE0": -0.004, "r²SCAN": -0.006, "PBEsol": -0.001, "PBEsol on the mesh": -0.001}, "spin_in_its_sphere_in_HSE06": {"s": -0.006, "p": -0.009, "d": 0.009}, "isotropic_a_MHz": {"HSE06": -50.1, "DD-PBE0": -47.8, "r²SCAN": -49.3, "PBEsol": -35.7, "PBEsol on the mesh": -36.6}, "axial_b_MHz": {"HSE06": -0.66, "DD-PBE0": -0.77, "r²SCAN": -0.62, "PBEsol": -1.0, "PBEsol on the mesh": -1.05}, "principal_values_in_HSE06_MHz": [-51.4, -50.0, -48.9], "quadrupole_coupling_eQVzz/h_MHz": {"HSE06": 13.5, "DD-PBE0": 12.9, "r²SCAN": 11.7, "PBEsol": 9.72, "PBEsol on the mesh": 10.2}, "η_in_HSE06": 0.34}, {"nucleus": "¹⁴N", "count": 2, "role": "the one with the most spin in HSE06", "place_Å": "0.75 -1.45 2.25", "neighbours": "3 Ga at 1.94 to 1.95 Å and 1 Li at 2.31 Å", "spin_on_each_atom": {"HSE06": 0.762, "DD-PBE0": 0.717, "r²SCAN": 0.655, "PBEsol": 0.481, "PBEsol on the mesh": 0.522}, "spin_in_its_sphere_in_HSE06": {"s": 0.019, "p": 0.504}, "isotropic_a_MHz": {"HSE06": 13.2, "DD-PBE0": 11.7, "r²SCAN": 22.1, "PBEsol": 7.09, "PBEsol on the mesh": 7.68}, "core's_part_of_a_in_HSE06_MHz": -18.0, "axial_b_MHz": {"HSE06": 17.7, "DD-PBE0": 16.7, "r²SCAN": 15.4, "PBEsol": 10.6, "PBEsol on the mesh": 11.7}, "principal_values_in_HSE06_MHz": [48.5, -4.65, -4.25], "axis_of_b_in_HSE06": "-0.03 0.04 1.00", "quadrupole_coupling_eQVzz/h_MHz": {"HSE06": 4.31, "DD-PBE0": 3.91, "r²SCAN": 3.25, "PBEsol": 1.52, "PBEsol on the mesh": 1.95}, "η_in_HSE06": 0.02}, {"nucleus": "¹⁴N", "count": 1, "place_Å": "2.37 -2.39 -0.56", "from_the_nearest_atom_with_the_most_spin_Å": 3.37, "neighbours": "3 Ga at 1.90 to 1.92 Å and 1 Li at 1.93 Å", "spin_on_each_atom": {"HSE06": 0.078, "DD-PBE0": 0.099, "r²SCAN": 0.121, "PBEsol": 0.138, "PBEsol on the mesh": 0.153}, "spin_in_its_sphere_in_HSE06": {"s": 0.003, "p": 0.057}, "isotropic_a_MHz": {"HSE06": 3.48, "DD-PBE0": 3.58, "r²SCAN": 5.32, "PBEsol": 3.02, "PBEsol on the mesh": 3.54}, "core's_part_of_a_in_HSE06_MHz": -2.04, "axial_b_MHz": {"HSE06": 1.77, "DD-PBE0": 2.25, "r²SCAN": 2.69, "PBEsol": 2.83, "PBEsol on the mesh": 3.26}, "principal_values_in_HSE06_MHz": [7.01, 2.08, 1.35], "axis_of_b_in_HSE06": "0.86 -0.19 -0.47", "quadrupole_coupling_eQVzz/h_MHz": {"HSE06": -1.47, "DD-PBE0": -1.36, "r²SCAN": -1.27, "PBEsol": -1.21, "PBEsol on the mesh": -1.08}, "η_in_HSE06": 0.11}], "agreement_between_methods": {"about": "Each is against HSE06. The overlap is 1 − Σ|s − s′|/Σ(|s| + |s′|) over all atoms, and is 1 where their spins are the same. The counts and the mean are over the shells above that have a principal value of 5 MHz or more in HSE06, and the mean is of the changes' sizes, in the principal value whose axis lies nearest to that of HSE06's largest.", "DD-PBE0": {"overlap_of_the_atoms'_spins": 0.96, "shells_with_the_same_sign_of_a": "7 of 7", "same_strongest_shell": true, "mean_change_in_the_largest_principal_value_percent": 8}, "r²SCAN": {"overlap_of_the_atoms'_spins": 0.89, "shells_with_the_same_sign_of_a": "6 of 6", "same_strongest_shell": true, "mean_change_in_the_largest_principal_value_percent": 12}, "PBEsol": {"overlap_of_the_atoms'_spins": 0.72, "shells_with_the_same_sign_of_a": "7 of 7", "same_strongest_shell": true, "mean_change_in_the_largest_principal_value_percent": 28}}, "host_crystal": {"space_group": "P6_3mc", "primitive_cell_Å": ["3.1839 0.0000 0.0000", "-1.5920 2.7574 0.0000", "0.0000 0.0000 5.1846"], "supercell_matrix": [[3, -1, 1], [-2, -3, 2], [1, -2, -2]], "nearest_image_Å": 12.6}, "run_times": ["a rough start in PBEsol or PBEsol+U, an HSE06 relaxation, and the couplings in HSE06 and then in the three other methods, and in PBEsol on a mesh, in VASP (156 atoms): 5,356 s on 32 vCPUs (Intel Xeon)."]}